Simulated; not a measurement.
{"formula": "BiMg2FeO6", "space_group": "R3", "property": "magnetic ground state among collinear orders", "method": {"name": "r²SCAN+U (U = 2.5 eV on Fe)", "program": "dft", "known_error": "On oxides and halides with a U in our tests, it told rightly whether a magnet has a net moment or is an antiferromagnet in 158 of 184, missed measured ordered moments by 0.3 μB on average, and gave an order to 10 of 11 that really have none. Its competing phases and elements may have used one too. Put on one zero, their energies agreed within 0.13 meV per atom in nine of ten, but about one magnetic run in fifty ended in another state."}, "notes": ["The moments are spins alone, and a site's is that within a sphere whose radius is about 0.4 of its atom's shortest bond.", "A label such as O1 counts that element's sites, in the structure's order.", "The values with spin–orbit coupling rest on a further run, with no atom moved and the spins started along c. All the others leave it out.", "In our tests on oxides, the gap in r²SCAN with a U missed measured ones by 0.5 eV on average, and was about as often too wide as too narrow."], "caution": "Some of these results are doubtful; see the notes after them.", "values": {"magnetic_order": "antiferromagnetic", "kind_of_order_is_decided_in_this_method": true, "net_moment_μB_per_formula_unit": 0.0, "site_moments_μB": {"Fe": [3.97, -3.97], "O1": [0.1, -0.1], "O2": [0.05, -0.05]}, "with_spin_orbit": {"sizes_of_spin_moments_μB": {"Fe": 3.96}}, "without_it_on_the_same_k_points": {"sizes_of_spin_moments_μB": {"Fe": 3.97}}, "list_of_orders": [{"order": "the ground state's order (spins opposed in 2/3 of the Fe–Fe pairs at 5.24 Å and 2/3 at 5.58 Å)", "energy_meV_per_magnetic_atom": -12.3}, {"order": "spins opposed in none of the Fe–Fe pairs at 5.24 Å and all at 5.58 Å", "energy_meV_per_magnetic_atom": -9.7}, {"order": "spins opposed in 2/3 of the Fe–Fe pairs at 5.24 Å and 1/3 at 5.58 Å", "energy_meV_per_magnetic_atom": -6.9}, {"order": "parallel spins", "energy_meV_per_magnetic_atom": 0}]}, "structure": {"cell": {"a": 5.235, "c": 14.054}, "sites": [["Bi", "3a", 0, 0, 0], ["Mg", "3a", 0, 0, 0.2082], ["Mg", "3a", 0, 0, 0.7088], ["Fe", "3a", 0, 0, 0.4973], ["O", "9b", 0.0091, 0.6986, 0.1042], ["O", "9b", 0.0391, 0.3707, 0.2687]], "relaxed_in": "r²SCAN+U (U = 2.5 eV on Fe)", "starting_structure": "a calculated one from the Alexandria database"}, "ground_state": {"method": "r²SCAN+U", "program": "dft", "energy_above_hull_meV_per_atom": 21}, "notes_on_the_results": {"notes": ["By their coarse meshes of k-points, the list's energies can be several meV off.", "Spins are opposed in 2/3 of the Fe–Fe pairs at 5.24 Å and in 2/3 at 5.58 Å. The spins form alternating (012) layers, 3.8 Å apart.", "This is the lowest state found from five collinear starts. The list's distances and energies, per Fe, are from rougher runs with fewer k-points, on the structure relaxed from parallel spins. With the full k-points, and relaxed only where that promised a gain, this state lies 12.2 meV per Fe below parallel spins. Relaxing this order promised next to no gain, so its structure is the one to which the parallel start relaxed. The list leaves out the state without moments, which lies at +2967."]}}